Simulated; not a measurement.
{"series": "Ions by the loss of O from Al(O)X, in the gas", "what_changes": "the ligand X", "about": "These values are gathered from the members' own records, and the series may have further members that aren't given here. A pair of members is compared in the methods that have both. The methods disagree on it if two put it in opposite orders, each by more than any stated margin, and it's otherwise too close to tell if one is within that margin. Signs are counted likewise. A percentage is null where the mean size is within the margin. Agreement between methods doesn't show that they're right.", "quantities": [{"quantity": "the threshold at 0 K of dissociative attachment, with the electron on what is lost, in eV", "methods_and_checks": ["A threshold is the least energy that an electron has to bring for the parts at rest, with no barrier or resonance calculated, and a negative one means that the step gives out energy. Single points in PySCF, in a triple-zeta basis with diffuse functions (quadruple zeta for CCSD(T)), on ωB97X-D3(BJ) structures, with a shared spin–orbit shift and, unless the value is vertical, zero-point energy. A member may never have been made. Each ion has the lowest form that any start reached. Other isomers weren't searched for, and may lie lower. Thresholds of attachment aren't checked against measurements."], "members": [{"member": "e⁻ + Al(O)H → AlH + O⁻ (X = H)", "ωB97M-V": 3.62, "PBE0-D3(BJ)": 3.66, "r²SCAN-D4": 3.93, "B2GP-PLYP-D3(BJ)": 3.89, "CCSD(T)": 3.82}, {"member": "e⁻ + Al(O)Me → AlMe + O⁻ (X = Me)", "ωB97M-V": 3.66, "PBE0-D3(BJ)": 3.69, "r²SCAN-D4": 3.94, "B2GP-PLYP-D3(BJ)": 3.9, "CCSD(T)": 3.81}, {"member": "e⁻ + AlOF → AlF + O⁻ (X = F)", "ωB97M-V": 2.5, "PBE0-D3(BJ)": 2.59, "r²SCAN-D4": 2.85, "B2GP-PLYP-D3(BJ)": 2.82, "CCSD(T)": 2.75}, {"member": "e⁻ + AlOCl → AlCl + O⁻ (X = Cl)", "ωB97M-V": 2.7, "PBE0-D3(BJ)": 2.78, "r²SCAN-D4": 3.06, "B2GP-PLYP-D3(BJ)": 3.0, "CCSD(T)": 2.95}, {"member": "e⁻ + AlOBr → AlBr + O⁻ (X = Br)", "ωB97M-V": 2.73, "PBE0-D3(BJ)": 2.81, "r²SCAN-D4": 3.09, "B2GP-PLYP-D3(BJ)": 3.03, "CCSD(T)": 2.99}, {"member": "e⁻ + AlOI → AlI + O⁻ (X = I)", "ωB97M-V": 2.81, "PBE0-D3(BJ)": 2.89, "r²SCAN-D4": 3.17, "B2GP-PLYP-D3(BJ)": 3.11, "CCSD(T)": 3.06}, {"member": "e⁻ + AlO(OH) → Al(OH) + O⁻ (X = OH, hydroxo)", "ωB97M-V": 2.73, "PBE0-D3(BJ)": 2.8, "r²SCAN-D4": 3.04, "B2GP-PLYP-D3(BJ)": 3.02, "CCSD(T)": 2.96}], "agreement": {"margin": 0.05, "all methods": {"on_each_member's_sign": {"agree": 7, "disagree": 0}, "on_each_pair's_order": {"agree": 17, "disagree": 0, "too_close_to_tell": 4}}, "PBE0-D3(BJ) against ωB97M-V": {"on_each_member's_sign": {"agree": 7, "disagree": 0}, "on_each_pair's_order": {"agree": 17, "disagree": 0, "too_close_to_tell": 4}, "mean_difference": 0.0671, "mean_absolute_difference_as_percent_of_the_mean_size": 2.3, "mean_absolute_difference_in_changes_between_members_as_percent_of_their_mean_size": 5.0}, "r²SCAN-D4 against ωB97M-V": {"on_each_member's_sign": {"agree": 7, "disagree": 0}, "on_each_pair's_order": {"agree": 17, "disagree": 0, "too_close_to_tell": 4}, "mean_difference": 0.333, "mean_absolute_difference_as_percent_of_the_mean_size": 11.2, "mean_absolute_difference_in_changes_between_members_as_percent_of_their_mean_size": 7.2}, "B2GP-PLYP-D3(BJ) against ωB97M-V": {"on_each_member's_sign": {"agree": 7, "disagree": 0}, "on_each_pair's_order": {"agree": 17, "disagree": 0, "too_close_to_tell": 4}, "mean_difference": 0.289, "mean_absolute_difference_as_percent_of_the_mean_size": 9.7, "mean_absolute_difference_in_changes_between_members_as_percent_of_their_mean_size": 5.7}, "CCSD(T) against ωB97M-V": {"on_each_member's_sign": {"agree": 7, "disagree": 0}, "on_each_pair's_order": {"agree": 17, "disagree": 0, "too_close_to_tell": 4}, "mean_difference": 0.227, "mean_absolute_difference_as_percent_of_the_mean_size": 7.7, "mean_absolute_difference_in_changes_between_members_as_percent_of_their_mean_size": 8.3}}}, {"quantity": "the threshold at 0 K of dissociative ionisation, in eV", "methods_and_checks": ["A threshold is the least energy that an electron has to bring for the parts at rest, with no barrier or resonance calculated, and a negative one means that the step gives out energy. Single points in PySCF, in a triple-zeta basis with diffuse functions (quadruple zeta for CCSD(T)), on ωB97X-D3(BJ) structures, with a shared spin–orbit shift and, unless the value is vertical, zero-point energy. A member may never have been made. Each ion has the lowest form that any start reached. Other isomers weren't searched for, and may lie lower. The check that follows covers only the members that are marked as within it. On 16 measured thresholds of dissociative ionisation (of halomethanes, three hydrides and three carbonyls), ωB97M-V is off by a mean of 0.25 eV (2.1%), which passes the limit of 3% that was set beforehand, as do its trends."], "members": [{"member": "e⁻ + Al(O)H → AlH⁺ + O + 2 e⁻ (X = H)", "ωB97M-V": 13.29, "PBE0-D3(BJ)": 13.15, "r²SCAN-D4": 13.43, "B2GP-PLYP-D3(BJ)": 13.37, "CCSD(T)": 13.5}, {"member": "e⁻ + Al(O)Me → AlMe⁺ + O + 2 e⁻ (X = Me)", "ωB97M-V": 12.87, "PBE0-D3(BJ)": 12.7, "r²SCAN-D4": 12.98, "B2GP-PLYP-D3(BJ)": 12.95, "CCSD(T)": 13.05}, {"member": "e⁻ + AlOF → AlF⁺ + O + 2 e⁻ (X = F)", "ωB97M-V": 13.73, "PBE0-D3(BJ)": 13.54, "r²SCAN-D4": 13.75, "B2GP-PLYP-D3(BJ)": 13.76, "CCSD(T)": 13.81}, {"member": "e⁻ + AlOCl → AlCl⁺ + O + 2 e⁻ (X = Cl)", "ωB97M-V": 13.46, "PBE0-D3(BJ)": 13.28, "r²SCAN-D4": 13.52, "B2GP-PLYP-D3(BJ)": 13.51, "CCSD(T)": 13.59}, {"member": "e⁻ + AlOBr → AlBr⁺ + O + 2 e⁻ (X = Br)", "ωB97M-V": 13.29, "PBE0-D3(BJ)": 13.12, "r²SCAN-D4": 13.38, "B2GP-PLYP-D3(BJ)": 13.35, "CCSD(T)": 13.45}, {"member": "e⁻ + AlOI → AlI⁺ + O + 2 e⁻ (X = I)", "ωB97M-V": 13.05, "PBE0-D3(BJ)": 12.88, "r²SCAN-D4": 13.16, "B2GP-PLYP-D3(BJ)": 13.11, "CCSD(T)": 13.19}, {"member": "e⁻ + AlO(OH) → Al(OH)⁺ + O + 2 e⁻ (X = OH, hydroxo)", "ωB97M-V": 13.26, "PBE0-D3(BJ)": 13.05, "r²SCAN-D4": 13.25, "B2GP-PLYP-D3(BJ)": 13.25, "CCSD(T)": 13.32}], "agreement": {"margin": 0.05, "all methods": {"on_each_member's_sign": {"agree": 7, "disagree": 0}, "on_each_pair's_order": {"agree": 18, "disagree": 0, "too_close_to_tell": 3}}, "PBE0-D3(BJ) against ωB97M-V": {"on_each_member's_sign": {"agree": 7, "disagree": 0}, "on_each_pair's_order": {"agree": 18, "disagree": 0, "too_close_to_tell": 3}, "mean_difference": -0.176, "mean_absolute_difference_as_percent_of_the_mean_size": 1.3, "mean_absolute_difference_in_changes_between_members_as_percent_of_their_mean_size": 7.6}, "r²SCAN-D4 against ωB97M-V": {"on_each_member's_sign": {"agree": 7, "disagree": 0}, "on_each_pair's_order": {"agree": 18, "disagree": 0, "too_close_to_tell": 3}, "mean_difference": 0.0743, "mean_absolute_difference_as_percent_of_the_mean_size": 0.6, "mean_absolute_difference_in_changes_between_members_as_percent_of_their_mean_size": 19.8}, "B2GP-PLYP-D3(BJ) against ωB97M-V": {"on_each_member's_sign": {"agree": 7, "disagree": 0}, "on_each_pair's_order": {"agree": 18, "disagree": 0, "too_close_to_tell": 3}, "mean_difference": 0.05, "mean_absolute_difference_as_percent_of_the_mean_size": 0.4, "mean_absolute_difference_in_changes_between_members_as_percent_of_their_mean_size": 11.1}, "CCSD(T) against ωB97M-V": {"on_each_member's_sign": {"agree": 7, "disagree": 0}, "on_each_pair's_order": {"agree": 18, "disagree": 0, "too_close_to_tell": 3}, "mean_difference": 0.137, "mean_absolute_difference_as_percent_of_the_mean_size": 1.0, "mean_absolute_difference_in_changes_between_members_as_percent_of_their_mean_size": 19.8}}}, {"quantity": "the threshold at 0 K of dissociative attachment, with the electron on what remains, in eV", "methods_and_checks": ["A threshold is the least energy that an electron has to bring for the parts at rest, with no barrier or resonance calculated, and a negative one means that the step gives out energy. Single points in PySCF, in a triple-zeta basis with diffuse functions (quadruple zeta for CCSD(T)), on ωB97X-D3(BJ) structures, with a shared spin–orbit shift and, unless the value is vertical, zero-point energy. A member may never have been made. Each ion has the lowest form that any start reached. Other isomers weren't searched for, and may lie lower. Thresholds of attachment aren't checked against measurements."], "members": [{"member": "e⁻ + Al(O)H → AlH⁻ + O (X = H)", "ωB97M-V": 5.04, "PBE0-D3(BJ)": 4.7, "r²SCAN-D4": 5.0, "B2GP-PLYP-D3(BJ)": 5.15, "CCSD(T)": 5.01}, {"member": "e⁻ + AlOCl → AlCl⁻ + O (X = Cl)", "ωB97M-V": 4.16, "PBE0-D3(BJ)": 3.87, "r²SCAN-D4": 4.23, "B2GP-PLYP-D3(BJ)": 4.28, "CCSD(T)": 4.2}, {"member": "e⁻ + AlOBr → AlBr⁻ + O (X = Br)", "ωB97M-V": 4.06, "PBE0-D3(BJ)": 3.78, "r²SCAN-D4": 4.13, "B2GP-PLYP-D3(BJ)": 4.18, "CCSD(T)": 4.1}, {"member": "e⁻ + AlOI → AlI⁻ + O (X = I)", "ωB97M-V": 3.93, "PBE0-D3(BJ)": 3.66, "r²SCAN-D4": 4.01, "B2GP-PLYP-D3(BJ)": 4.07, "CCSD(T)": 3.97}], "agreement": {"margin": 0.05, "all methods": {"on_each_member's_sign": {"agree": 4, "disagree": 0}, "on_each_pair's_order": {"agree": 6, "disagree": 0}}, "PBE0-D3(BJ) against ωB97M-V": {"on_each_member's_sign": {"agree": 4, "disagree": 0}, "on_each_pair's_order": {"agree": 6, "disagree": 0}, "mean_difference": -0.295, "mean_absolute_difference_as_percent_of_the_mean_size": 6.9, "mean_absolute_difference_in_changes_between_members_as_percent_of_their_mean_size": 6.4}, "r²SCAN-D4 against ωB97M-V": {"on_each_member's_sign": {"agree": 4, "disagree": 0}, "on_each_pair's_order": {"agree": 6, "disagree": 0}, "mean_difference": 0.045, "mean_absolute_difference_as_percent_of_the_mean_size": 1.5, "mean_absolute_difference_in_changes_between_members_as_percent_of_their_mean_size": 10.5}, "B2GP-PLYP-D3(BJ) against ωB97M-V": {"on_each_member's_sign": {"agree": 4, "disagree": 0}, "on_each_pair's_order": {"agree": 6, "disagree": 0}, "mean_difference": 0.123, "mean_absolute_difference_as_percent_of_the_mean_size": 2.9, "mean_absolute_difference_in_changes_between_members_as_percent_of_their_mean_size": 2.6}, "CCSD(T) against ωB97M-V": {"on_each_member's_sign": {"agree": 4, "disagree": 0}, "on_each_pair's_order": {"agree": 6, "disagree": 0}, "mean_difference": 0.0225, "mean_absolute_difference_as_percent_of_the_mean_size": 0.9, "mean_absolute_difference_in_changes_between_members_as_percent_of_their_mean_size": 6.1}}}]}